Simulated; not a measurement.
{"formula": "LiAlP2S6", "space_group": "C2/c", "property": "orbital make-up of the electronic states", "method": {"name": "r²SCAN+rVV10, with Löwdin's projections of the states", "program": "our DFT code", "known_error": "In our tests on 61 crystals, our DFT code and VASP agreed within 0.05 eV on a centre and 1 point on a share nine times in ten, but another choice of orbitals often changes a share by 10 to 60% of itself, and typically moves a centre by 0.1 eV, or by 0.3 for an early metal's d and 0.7 for a metal's p."}, "notes": ["Our DFT code projects the states on free atoms' orbitals, made orthogonal by Löwdin's method, and our own script averages over energy, so counts and shares are approximate.", "A shell's centre is the mean energy of the middle 80% of its filled states, over all its element's atoms, and its marks are the means around their 10% and 90% points. Its count includes its share of the bonds, so a formally empty shell has one too.", "Energies are from the valence-band top, and states are counted down to −17 eV. A shell may have gaps between its marks, so its centre is a mean and needn't be a level. Weight in a distant band can pull a mark far out, and the centre too.", "The shares of the highest filled and the lowest empty state are means over any states that are degenerate with them. Those within 0.3 eV can differ, since a flatter band nearby can outweigh that state.", "The remaining notes are on the crystal's structure and ground state.", "A real form can lie above another if it is made at high pressure or temperature. DFT can also misrank two forms, as r²SCAN puts rutile above anatase, and hcp Co above bcc.", "The gap in r²SCAN+rVV10 is typically 20 to 30% too narrow, by our tests."], "caution": "Some of these results are doubtful; see the notes after them.", "values": {"filled_shells": {"Al 3p": {"electrons_per_atom": 1.7, "centre_eV": null, "lower_mark_eV": null, "upper_mark_eV": -1.7}, "P 3p": {"electrons_per_atom": 2.9, "centre_eV": null, "lower_mark_eV": null, "upper_mark_eV": -2.7}, "S 3p": {"electrons_per_atom": 4.6, "centre_eV": -2.29, "lower_mark_eV": -5.8, "upper_mark_eV": -0.5}}, "shares_within_0.3_eV_of_the_valence_band_top_percent": {"S 3p": 91, "P 3p": 3, "the rest": 5}, "shares_within_0.3_eV_of_the_conduction_band_bottom_percent": {"S 3p": 34, "P 3p": 17, "Al 3p": 3, "the rest": 47}, "shares_of_the_highest_filled_state_percent": {"S 3p": 92, "P 3p": 3, "the rest": 6}, "shares_of_the_lowest_empty_state_percent": {"S 3p": 31, "P 3p": 22, "Al 3p": 3, "the rest": 44}}, "structure": {"cell": {"a": 6.762, "b": 10.319, "c": 11.771, "beta": 94.5}, "sites": [["Li", "4e", 0, 0.1514, 0.25], ["Al", "4e", 0, 0.5162, 0.25], ["P", "8f", 0.1501, 0.1625, 0.7194], ["S", "8f", 0.1509, 0.3304, 0.6283], ["S", "8f", 0.1562, 0.3456, 0.14], ["S", "8f", 0.1946, 0.0036, 0.624]], "relaxed_in": "r²SCAN+rVV10", "starting_structure": "a calculated one from the Materials Project"}, "ground_state": {"method": "r²SCAN+rVV10", "program": "our DFT code", "energy_above_hull_meV_per_atom": 7, "magnetic_order": "none"}, "notes_on_the_results": {"notes": ["Part of Al 3p lies far down, among the s bands, which pull its lower mark down to −14.5 eV, and can pull its centre too, which comes out at −6.64 eV, so neither is given as a value.", "Part of P 3p lies far down, among the s bands, which pull its lower mark down to −13.0 eV, and can pull its centre too, which comes out at −7.04 eV, so neither is given as a value.", "The rest of the states lies in shells that aren't named, such as most elements' outer s, or in no orbital, as between the atoms. At the conduction-band bottom it is so large that the named shells are a poor description. Most metals' empty p shells aren't projected on, so their neighbours' counts and shares take in part of that weight.", "The remaining notes are on the crystal's structure and ground state.", "The crystal lies 7 meV per atom above another structure of this formula, one from our own calculations in space group C2."]}, "run_times": {"this_property": ["Our DFT code, r²SCAN+rVV10 single point with density of states (20 atoms, 75 k-points, 500-point k-mesh for the density of states): 47 s on 16 vCPUs (AMD EPYC)."]}}